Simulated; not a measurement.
{"formula": "RbMnAs2O7", "space_group": "P-1", "property": "effective masses", "method": {"name": "r²SCAN+U without spin–orbit coupling or phonons, as the bare bands' conductivity masses, averaged over each edge's carriers at 300 K", "program": "The DFT code and BoltzTraP2 26.3.1"}, "notes": ["A carrier's mass is the harmonic mean over directions.", "The distance to the next band is the least at one k-point, among the states within 0.1 eV of the edge.", "The moments are held in their order, which a real crystal may have lost at 300 K. Another order, even of nearly the same energy, can halve or double a heavy mass.", "Values are capped at 50 mₑ. A heavier mass is only rough, and the interpolation's noise can make it far too light.", "These masses can depend strongly on the U, and with the same U two codes differed by a quarter in one of our tests. Real carriers in such a crystal may hop as small polarons, which are left out.", "Coordinates of k are in the reciprocal axes of the conventional cell.", "The remaining notes are on the crystal's structure and ground state.", "In our tests on oxides, the gap in r²SCAN with a U missed measured ones by 0.5 eV on average, and was about as often too wide as too narrow.", "r²SCAN+U can choose the wrong magnetic order, or give one to a crystal that really has none."], "caution": "Some of these results are doubtful; see the notes after them.", "structure": {"cell": {"a": 6.286, "b": 6.361, "c": 8.724, "alpha": 96.4, "beta": 102.11, "gamma": 103.28}, "sites": [["Rb", "1a", 0, 0, 0], ["Rb", "1b", 0, 0, 0.5], ["Mn", "2i", 0.3825, 0.6883, 0.2281], ["As", "2i", 0.1695, 0.4739, 0.8079], ["As", "2i", 0.4883, 0.2421, 0.3341], ["O", "2i", 0.0934, 0.6843, 0.2737], ["O", "2i", 0.2272, 0.6277, 0.6558], ["O", "2i", 0.2142, 0.6463, 0.973], ["O", "2i", 0.3218, 0.2864, 0.81], ["O", "2i", 0.3288, 0.3778, 0.2226], ["O", "2i", 0.4297, 0.9976, 0.2188], ["O", "2i", 0.4522, 0.2397, 0.5155]], "relaxed_in": "r²SCAN+U (U = 1.7 eV on Mn)", "starting_structure": "a guess, made by putting other elements into another crystal's structure, and relaxing or resizing it with learned potentials"}, "values": {"electron_mass_mₑ": 1.4, "electron_masses_by_direction_mₑ": {"at 12° from [1−10]": 0.72, "at 13° from [110]": 1.4, "normal to the ab plane": "over 50"}, "electron_density_of_states_mass_mₑ": 2.8, "effective_density_of_conduction_states_at_300_K_per_cm3": 1.2e+20, "conduction_bottom_at": "zone-boundary point k = (0, 0, 0.5)", "distance_to_the_next_conduction_band_of_its_spin_eV": 1.98, "hole_mass_mₑ": 6.5, "hole_masses_by_direction_mₑ": {"at 4° from [1−10]": 3.8, "at 4° from [110]": 5.2, "at 2° from the normal to the ab plane": "over 50"}, "hole_density_of_states_mass_mₑ": 7.1, "effective_density_of_valence_states_at_300_K_per_cm3": 4.7e+20, "valence_top_at": "zone-boundary point k = (0.5, −0.5, 0)", "distance_to_the_next_valence_band_of_its_spin_eV": 0.77}, "ground_state": {"method": "r²SCAN+U", "program": "dft", "energy_above_hull_meV_per_atom": 0, "magnetic_order": "antiferromagnetic"}, "notes_on_the_results": {"notes": ["Electrons, whose edge lies at the zone-boundary point k = (0, 0, 0.5): 0.72 mₑ at 12° from [1−10], 1.37 at 13° from [110] and 4200 normal to the ab plane, with a harmonic mean of 1.41. Their density-of-states mass, with all bands and valleys, is 2.81 mₑ. At the edge's own wavevector, the next band of its spin lies 2.47 eV higher. Among the states within 0.1 eV of the edge, that vertical distance falls to about 1.98 eV.", "Holes, whose edge lies at the zone-boundary point k = (0.5, −0.5, 0): 3.79 mₑ at 4° from [1−10], 5.24 at 4° from [110] and 110 at 2° from the normal to the ab plane, with a harmonic mean of 6.46. Their density-of-states mass, with all bands and valleys, is 7.10 mₑ. At the edge's own wavevector, the next band of its spin lies 1.01 eV lower. Among the states within 0.1 eV of the edge, that vertical distance falls to about 0.77 eV.", "The gap of these bands, 1.50 eV, is well under HSE06's, 3.03, but HSE06 can overstate the gaps of such compounds, so either may be the nearer."], "on_the_method": {"known_error": "We have no test on magnets or on bands as narrow as its holes', whose masses depend strongly on the functional and the U, and whose real carriers often hop as small polarons."}}, "run_times": {"this_property": ["r²SCAN+U single point with band energies, 5 runs (22 atoms, 120 k-points, spin-polarised): from 61 s (bands at 262 k-points) to 4.8 min (bands at 320 k-points) on 16 vCPUs, summing to 12 min.", "BoltzTraP2, band interpolation and Boltzmann transport (22 atoms, 4 bands, 624 irreducible k-points): 8 s on 4 vCPUs (AMD EPYC).", "Together these used 3.3 vCPU-hours."]}}